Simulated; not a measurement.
{"formula": "SrP3", "space_group": "C2/m", "property": "point defect", "of": {"defect": "Se on P's site", "site": ["P", "8j", 0.1513, 0.2476, 0.987]}, "method": {"name": "HSE06 supercell at one k-point, with the atoms held where r²SCAN left them after a search in PBEsol, and corrected for its size", "program": "VASP 6.6.1, with our DFT code for the band gap and the permittivities, and pydefect 0.10.1 for the correction"}, "notes": ["Only the nearest neighbours are listed, so longer bonds may be left out."], "caution": "Some of these results are doubtful; see the notes after them.", "structure": {"cell": {"a": 11.533, "b": 7.442, "c": 8.612, "beta": 103.82}, "sites": [["Sr", "4i", 0.0423, 0, 0.2401], ["Sr", "4i", 0.2933, 0, 0.7234], ["P", "4i", 0.3275, 0, 0.3396], ["P", "4i", 0.4154, 0, 0.1338], ["P", "8j", 0.0976, 0.263, 0.5235], ["P", "8j", 0.1513, 0.2476, 0.987]], "relaxed_in": "r²SCAN", "starting_structure": "a calculated one from the Materials Project"}, "values": {"host_band_gap_eV": 0.97, "stable_charges": null, "transition_levels": [{"charges": "+1/0", "above_valence_band_eV": null, "below_conduction_band_eV": null}, {"charges": "0/-1", "above_valence_band_eV": null, "below_conduction_band_eV": null}]}, "ground_state": {"method": "r²SCAN", "program": "our DFT code", "energy_above_hull_meV_per_atom": 0, "magnetic_order": "none"}, "notes_on_the_results": {"notes": ["Charges from +1 to −1 were calculated, in a supercell of 48 atoms whose images lie 9.9 Å apart. There, at one mean-value k-point, away from Γ, VASP relaxed 13 defect structures with PBEsol, and then, with r²SCAN, the best at each charge that the defect held. A relaxation stops, often at its first step in the second functional, once it is predicted to gain under 4 meV more in the first or 8 meV in the second, and that gain is counted. One that runs out of steps may have up to 50 meV left. The size correction (after Kumagai and Oba) uses a static permittivity of 12.3 to 17.6 by axis. Of three sites it is on the one that is lowest at a charge of +1, by 0.80 and 0.82 eV in PBEsol. Its other charges were started only there, and on another site its levels may differ. Of the four sites that P has, only three were calculated.", "VASP then ran HSE06 on four of the defect's structures and on the perfect cell, with the atoms held. Those are the states that were stable in r²SCAN or might become so, and the hybrid hasn't tested any other charge. The valence-band top is the perfect cell's highest level, moved by r²SCAN's step from its k-point to the true top, and the gap of 1.0 eV is HSE06's by our DFT code.", "As the Fermi level rises through the gap, the defect's charge seems to go from +1 to 0, then −1. (+1/0) isn't settled: at a charge of 0, not every starting structure settled in the search for a distortion that traps its electron. Whatever that state's energy, the charges +1 and −1 cross 0.70 eV above the valence-band top and 0.26 eV below the conduction-band bottom, so the donor level is at least that deep. (0/−1) isn't settled: at a charge of 0, not every starting structure settled in the search for a distortion that traps its electron. The charge of −1 may not be stable at all, since the state at a charge of 0 may lie lower.", "Counting from the valence-band top, the study from r²SCAN's energies, in the same gap, has (+1/0) at 0.57 eV; (0/−1) unsettled at 0.86 eV. That study's energy at a charge of 0 isn't plain r²SCAN's, whose self-interaction tends to spread a carrier. The trapped electron's energy is taken from its orbital, as calculated in the same structure without that carrier. Not all of that study's levels are settled.", "At a charge of +1, it has 2 P at 2.37 Å, where P had 2 P at 2.20 to 2.23 Å. At a charge of −1, it has 1 P at 2.29 Å, where P had 2 P at 2.20 to 2.23 Å (of which 1 P is now 3.24 Å away), and lies 0.5 Å off the site.", "With self-interaction taken out, the study in r²SCAN traps an electron 0.40 eV from the conduction-band bottom, at a charge of 0. Methods can differ by half an eV or more on such a carrier, even on one structure.", "These further numbers aren't settled. A state at a charge of 0 isn't counted, since a carrier is bound less than in r²SCAN with its self-interaction taken out. If it is counted, then by HSE06's own states, at +1, 0 and −1, (+1/0) lies 0.30 eV below the conduction-band bottom, and (0/−1) lies 0.23 eV below the conduction-band bottom.", "The remaining notes are on the crystal's structure and ground state.", "At its size, the gap in r²SCAN is typically 20 to 40% too narrow, by our tests, and can be under half the real one."], "on_the_method": {"known_error": "Twenty donors' levels were 0.13 eV from measured ones on average, but the eight deeper than 0.1 eV were 0.3 off and the worst 1.2."}}, "run_times": {"this_property": ["Our DFT code, r²SCAN single point (16 atoms, 30 k-points): 11 s on 4 vCPUs (AMD EPYC).", "Our DFT code, HSE06 single point with band energies (16 atoms, 48 k-points, bands at 3 k-points): 2.3 min on 16 vCPUs (Intel Xeon).", "Our DFT code, r²SCAN single point with band energies (16 atoms, 75 k-points, bands at 4 k-points): 8 s on 4 vCPUs (AMD EPYC).", "Our DFT code, r²SCAN DFPT Γ-point phonons, permittivity and Born charges with their ground state (16 atoms, 128 k-points, further k-points of its own for the field's response): 3.6 min on 16 vCPUs (AMD EPYC).", "pydefect, finite-size charge corrections, 27 runs: 2 to 4 s each on 4 vCPUs (AMD EPYC), summing to 67 s.", "Its runs, timed or not, include those on the perfect crystal, and the semilocal search for the defect's structures."]}}